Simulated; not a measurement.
{"formula": "Ni2Ru", "space_group": "C2/m", "property": "relaxed structure and formation energy", "method": {"name": "r²SCAN", "program": "dft", "known_error": "On magnetic metals in our tests, it missed measured formation enthalpies by 0.08 eV per atom and volumes by 2% on average. Its competing phases and elements may have used any of our builds. Put on one zero, their energies agreed within 0.13 meV per atom in nine of ten, but about one magnetic run in fifty ended in another state."}, "notes": ["A learned potential took the relaxation's first steps, and DFT finished it. No distortion of lower symmetry was looked for, except any that an order of spins or orbitals brings, so the crystal may be unstable against one.", "The hull is built from a list of measured and predicted phases of these elements, in the same method. Most of those were relaxed by a learned potential and then loosely by DFT, which in a few left the potential's cell as it was.", "In our tests the cohesive energies of 22 transition metals missed by 0.4 eV per atom on average, and a compound carries its elements' errors in proportion.", "The states at the Fermi level are averaged over about 0.1 eV.", "A label such as Ni1 counts that element's sites, in the structure's order.", "The formation energy is relative to ferromagnetic fcc Ni and hcp Ru.", "Our list of phases has no other structure of this formula, so none was compared.", "r²SCAN can give a metal moments that are too large, or that the real one lacks, and can choose the wrong order."], "structure": {"cell": {"a": 8.08, "b": 3.583, "c": 5.081, "beta": 108.68}, "sites": [["Ni", "4i", 0.0011, 0, 0.2599], ["Ni", "4i", 0.3321, 0, 0.4244], ["Ru", "4i", 0.3344, 0, 0.9239]], "relaxed_in": "r²SCAN", "before_relaxation": {"source": "a calculated one from the Alexandria database", "space_group": "C2/m", "cell": {"a": 8.226, "b": 3.609, "c": 5.122, "beta": 109.41}, "sites": [["Ni", "4i", 0.0014, 0, 0.2566], ["Ni", "4i", 0.3325, 0, 0.4222], ["Ru", "4i", 0.3334, 0, 0.9195]]}}, "values": {"formation_energy_eV_per_atom": 0.107, "energy_above_hull_meV_per_atom": 107, "cohesive_energy_eV_per_atom": 5.09, "band_gap_eV": 0.0, "states_at_fermi_level_per_eV_per_atom": 1.1, "unenhanced_sommerfeld_coefficient_mJ_per_K2_per_mol_of_atoms": 2.6, "density_g_per_cm3": 10.41, "volume_Å3_per_atom": 11.61, "magnetic_order": "ferromagnetic", "kind_of_order_is_decided_in_this_method": true, "net_moment_μB_per_formula_unit": 1.28, "dimensions_of_bonding": 3, "is_polar": false, "nearest_neighbours_Å": {"Ni–Ni": 2.45, "Ru–Ru": 2.52}, "neighbours": {"Ni1": "7 Ni at 2.45 to 2.64 Å and 5 Ru (2 at 2.54, 1 at 2.57 and 2 at 2.58 Å) [cuboctahedron]", "Ni2": "8 Ni at 2.49 to 2.57 Å and 4 Ru (1 at 2.53, 1 at 2.55 and 2 at 2.57 Å) [cuboctahedron]", "Ru": "3 Ru (2 at 2.52 and 1 at 2.54 Å) and 9 Ni at 2.53 to 2.58 Å [cuboctahedron]"}, "lowest_mixture_of_other_formulas": [{"formula": "Ni", "share_of_atoms": 0.667}, {"formula": "Ru", "share_of_atoms": 0.333}], "energy_above_that_mixture_meV_per_atom": 107}, "run_times": {"relaxation_and_ground_state": ["The learned potential PET-OMat, first guess at the structure, which DFT may not use (6 atoms): 10 s on 4 vCPUs (AMD EPYC).", "r²SCAN single point (6 atoms, 135 k-points, spin-polarised): 20 s on 4 vCPUs (Intel Xeon Platinum 8259CL).", "r²SCAN single point (6 atoms, 1,200 k-points, spin-polarised): 11 s on 16 vCPUs (AMD EPYC).", "r²SCAN relaxation (6 atoms, 576 k-points, spin-polarised, 5 steps): 11 s on 16 vCPUs (AMD EPYC).", "r²SCAN single point, 18 runs (light settings): from 15 s (6 atoms, 600 k-points) to 6.2 min (12 atoms, 336 k-points, spin-polarised) on 4 vCPUs, summing to 19 min.", "r²SCAN single point, 11 runs (spin-polarised): from 8 s (12 atoms, 300 k-points, light settings) to 59 s (12 atoms, 660 k-points) on 16 vCPUs, summing to 4.6 min.", "r²SCAN single point, 2 runs (12 atoms, 384 k-points, spin-polarised, light settings): 4 s each on one H100 GPU.", "r²SCAN single point, 2 runs (6 atoms, 600 k-points, spin-polarised, light settings): 6.5 to 7.6 min each on 4 vCPUs (Intel Xeon 6975P-C).", "r²SCAN relaxation, 3 runs (spin-polarised): from 21 s (12 atoms, 315 k-points, 6 steps) to 87 s (24 atoms, 144 k-points, 5 steps) on 16 vCPUs, summing to 2.2 min.", "r²SCAN relaxation (12 atoms, 288 k-points, spin-polarised, 5 steps): 4 s on one H100 GPU.", "r²SCAN single point with band energies, 2 runs (6 atoms, 1,200 k-points, bands at 430 k-points, spin-polarised): 51 to 95 s each on 4 vCPUs (Intel Xeon).", "Together these used 4.3 vCPU-hours and 12 s of an H100."]}}